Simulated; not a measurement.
{"formula": "Al4Sb3As", "space_group": "P-43m", "property": "point defect", "of": {"defect": "Sb on As's site"}, "method": {"name": "DD-RSH-CAM supercell at one k-point, with the atoms relaxed from where r²SCAN+rVV10 left them after a search in PBEsol, and corrected for its size, with r²SCAN+rVV10's changes of energy in a larger supercell of 96 atoms", "program": "VASP 6.6.1, with our DFT code for the band gap and the permittivities, and pydefect 0.10.1 for the correction", "known_error": "This sort of defect wasn't checked systematically, but donors' levels deeper than 0.1 eV were 0.4 eV from measured ones on average, and anion vacancies' 0.2 eV; those tests had no larger supercell and no relaxation in the hybrid."}, "notes": ["Charges from +2 to −2 were calculated, in a supercell of 48 atoms whose images lie 10.5 Å apart. There, at one mean-value k-point, away from Γ, VASP relaxed 13 defect structures with PBEsol, and then, with r²SCAN+rVV10, the best at each charge that the defect held. A relaxation stops, often at its first step in the second functional, once it is predicted to gain under 4 meV more in the first or 8 meV in the second, and that gain is counted. One that runs out of steps may have up to 50 meV left. The size correction (after Kumagai and Oba) uses a static permittivity of 11.3.", "An electron that might trap itself beside it wasn't sought. Only the nearest neighbours are listed, so longer bonds may be left out.", "The remaining notes are on the crystal's structure and ground state.", "Without spin–orbit coupling, a narrow gap in r²SCAN+rVV10 of a compound of Sb, Te, Hg or Tl can be too wide as well as too narrow.", "With spin–orbit coupling a gap in r²SCAN+rVV10 is usually too narrow, so it needn't be nearer the real one than the gap without."], "values": {"host_band_gap_eV": 1.51, "stable_charges": [0], "transition_levels": []}, "structure": {"cell": {"a": 6.035}, "sites": [["Al", "4e", 0.2402, 0.2402, 0.2402], ["Sb", "3c", 0, 0.5, 0.5], ["As", "1a", 0, 0, 0]], "relaxed_in": "r²SCAN+rVV10", "starting_structure": "an ordered model of a disordered alloy, made by putting other elements into a structure from the Materials Project or the Crystallography Open Database and relaxing it with the learned potential PET-OMat"}, "ground_state": {"method": "r²SCAN+rVV10", "program": "our DFT code", "energy_above_hull_meV_per_atom": 25, "magnetic_order": "none"}, "notes_on_the_results": {"notes": ["VASP then relaxed the perfect cell and one of the defect's structures in DD-RSH-CAM, on the same lattice but without dispersion forces. The perfect cell's atoms moved by up to 0.02 Å, which gained 0.03 eV, and the defect's structures were given the same moves beforehand. The valence-band top is the perfect cell's highest level, moved by r²SCAN's step from its k-point to the true top. The gap of 1.51 eV is DD-RSH-CAM's by our DFT code on r²SCAN's structure, plus the 0.03 eV by which relaxing widened it at the cell's k-point. These values leave out spin–orbit coupling, which narrows the ground state's gap by 0.18 eV. DD-RSH-CAM's share of exact exchange falls from 100% at short range to 10% at long range, which is the inverse of the crystal's electronic permittivity, and is half way between at 0.4 Å.", "With r²SCAN+rVV10, VASP also relaxed the states that are stable or nearly so in a larger supercell, of 96 atoms whose images lie 14.8 Å apart, and corrected them likewise. That changed their energies by 0.00 eV at 0. DD-RSH-CAM wasn't run in that cell, and its energies at those charges are given the same changes.", "The defect is neutral at every Fermi level, with no level found in the gap. No positive state was found to be stable in the gap. No negative state was found to be stable in the gap.", "Counting from the valence-band top, the study from r²SCAN+rVV10's energies, in HSE06's gap of 1.4 eV, has no level in the gap.", "At a charge of 0, it has 4 Al at 2.66 Å, where As had 4 Al at 2.53 Å.", "The defect's own relaxation in DD-RSH-CAM gained 0.01 eV at 0."]}, "run_times": {"this_property": ["Our DFT code, r²SCAN DFPT permittivity and Born charges with their ground state (8 atoms, 5×5×5 k-mesh, 5×5×5 k-mesh for the density and further k-points of its own for the field's response): 13 s on 16 vCPUs (AMD EPYC).", "Our DFT code, RPA@r²SCAN dielectric matrix at one q-point with its ground state (8 atoms, 4 k-points, 917 empty bands, 150 eV screening cutoff): 12 s on 16 vCPUs (AMD EPYC).", "Our DFT code, DD-RSH-CAM single point (8 atoms, 5×5×5 k-mesh): 19 s on 16 vCPUs (AMD EPYC).", "Our DFT code, DD-RSH-CAM's screened stand-in single point with band energies (8 atoms, 5×5×5 k-mesh, bands at 1 k-point): 40 s on 16 vCPUs (AMD EPYC).", "Our DFT code, r²SCAN single point, 2 runs (8 atoms): 6 s (54 k-points) and 7 s (256 k-points) on 4 vCPUs (AMD EPYC).", "Our DFT code, r²SCAN single point with band energies, 3 runs (8 atoms): from 5 s (54 k-points, bands at 4 k-points) to 6 s (5×5×5 k-mesh, bands at 4 k-points) on 4 vCPUs (AMD EPYC), summing to 17 s.", "Our DFT code, HSE06 single point with band energies (8 atoms, 5×5×5 k-mesh, bands at 1 k-point): 32 s on 16 vCPUs (AMD EPYC).", "Our DFT code, r²SCAN DFPT Γ-point phonons, permittivity and Born charges with their ground state (8 atoms, 5×5×5 k-mesh, 5×5×5 k-mesh for the density and further k-points of its own for the field's response): 25 s on 16 vCPUs (AMD EPYC).", "pydefect, finite-size charge corrections, 12 runs: 2 to 3 s each on 4 vCPUs, summing to 26 s.", "Its runs, timed or not, include those on the perfect crystal, and the semilocal search for the defect's structures."]}}